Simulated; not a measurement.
{"series": "Ions by the loss of OMe2 from Zr(OMe2)X4, in the gas", "what_changes": "the ligand X", "about": "These values are gathered from the members' own records, and the series may have further members that aren't given here. A pair of members is compared in the methods that have both. The methods disagree on it if two put it in opposite orders, each by more than any stated margin, and it's otherwise too close to tell if one is within that margin. Signs are counted likewise. A percentage is null where the mean size is within the margin. Agreement between methods doesn't show that they're right.", "quantities": [{"quantity": "the threshold at 0 K of dissociative ionisation, in eV", "methods_and_checks": ["A threshold is the least energy that an electron has to bring for the parts at rest, with no barrier or resonance calculated, and a negative one means that the step gives out energy. Single points in PySCF, in a triple-zeta basis with diffuse functions (quadruple zeta for CCSD(T)), on ωB97X-D3(BJ) structures, with a shared spin–orbit shift and, unless the value is vertical, zero-point energy. A member may never have been made. Each ion has the lowest form that any start reached. Other isomers weren't searched for, and may lie lower. The check that follows covers only the members that are marked as within it. On 16 measured thresholds of dissociative ionisation (of halomethanes, three hydrides and three carbonyls), ωB97M-V is off by a mean of 0.25 eV (2.1%), which passes the limit of 3% that was set beforehand, as do its trends."], "members": [{"member": "e⁻ + ZrF4(OMe2) → ZrF4⁺ + Me2O + 2 e⁻ (X = F)", "ωB97M-V": 14.68, "PBE0-D3(BJ)": 14.43, "r²SCAN-D4": 14.3, "B2GP-PLYP-D3(BJ)": 14.96}, {"member": "e⁻ + ZrCl4(OMe2) → ZrCl4⁺ + Me2O + 2 e⁻ (X = Cl)", "ωB97M-V": 12.06, "PBE0-D3(BJ)": 11.79, "r²SCAN-D4": 11.77, "B2GP-PLYP-D3(BJ)": 12.1}, {"member": "e⁻ + Zr(OMe)4(OMe2) → Zr(OMe)4⁺ + Me2O + 2 e⁻ (X = OMe, methoxo)", "ωB97M-V": 9.46, "PBE0-D3(BJ)": 9.19, "r²SCAN-D4": 9.11, "B2GP-PLYP-D3(BJ)": 9.51}], "agreement": {"margin": 0.05, "all methods": {"on_each_member's_sign": {"agree": 3, "disagree": 0}, "on_each_pair's_order": {"agree": 3, "disagree": 0}}, "PBE0-D3(BJ) against ωB97M-V": {"on_each_member's_sign": {"agree": 3, "disagree": 0}, "on_each_pair's_order": {"agree": 3, "disagree": 0}, "mean_difference": -0.263, "mean_absolute_difference_as_percent_of_the_mean_size": 2.2, "mean_absolute_difference_in_changes_between_members_as_percent_of_their_mean_size": 0.4}, "r²SCAN-D4 against ωB97M-V": {"on_each_member's_sign": {"agree": 3, "disagree": 0}, "on_each_pair's_order": {"agree": 3, "disagree": 0}, "mean_difference": -0.34, "mean_absolute_difference_as_percent_of_the_mean_size": 2.8, "mean_absolute_difference_in_changes_between_members_as_percent_of_their_mean_size": 1.7}, "B2GP-PLYP-D3(BJ) against ωB97M-V": {"on_each_member's_sign": {"agree": 3, "disagree": 0}, "on_each_pair's_order": {"agree": 3, "disagree": 0}, "mean_difference": 0.123, "mean_absolute_difference_as_percent_of_the_mean_size": 1.0, "mean_absolute_difference_in_changes_between_members_as_percent_of_their_mean_size": 4.6}}}, {"quantity": "the threshold at 0 K of dissociative attachment, with the electron on what remains, in eV", "methods_and_checks": ["A threshold is the least energy that an electron has to bring for the parts at rest, with no barrier or resonance calculated, and a negative one means that the step gives out energy. Single points in PySCF, in a triple-zeta basis with diffuse functions (quadruple zeta for CCSD(T)), on ωB97X-D3(BJ) structures, with a shared spin–orbit shift and, unless the value is vertical, zero-point energy. A member may never have been made. Each ion has the lowest form that any start reached. Other isomers weren't searched for, and may lie lower. Thresholds of attachment aren't checked against measurements."], "members": [{"member": "e⁻ + ZrF4(OMe2) → ZrF4⁻ + Me2O (X = F)", "ωB97M-V": 0.32, "PBE0-D3(BJ)": 0.23, "r²SCAN-D4": 0.26, "B2GP-PLYP-D3(BJ)": 0.38}, {"member": "e⁻ + ZrCl4(OMe2) → ZrCl4⁻ + Me2O (X = Cl)", "ωB97M-V": -0.93, "PBE0-D3(BJ)": -0.9, "r²SCAN-D4": -0.82, "B2GP-PLYP-D3(BJ)": -0.72}, {"member": "e⁻ + Zr(OMe)4(OMe2) → Zr(OMe)4⁻ + Me2O (X = OMe, methoxo)", "ωB97M-V": 1.0, "PBE0-D3(BJ)": 0.86, "r²SCAN-D4": 0.8, "B2GP-PLYP-D3(BJ)": 1.1}], "agreement": {"margin": 0.05, "all methods": {"on_each_member's_sign": {"agree": 3, "disagree": 0}, "on_each_pair's_order": {"agree": 3, "disagree": 0}}, "PBE0-D3(BJ) against ωB97M-V": {"on_each_member's_sign": {"agree": 3, "disagree": 0}, "on_each_pair's_order": {"agree": 3, "disagree": 0}, "mean_difference": -0.0667, "mean_absolute_difference_as_percent_of_the_mean_size": 11.6, "mean_absolute_difference_in_changes_between_members_as_percent_of_their_mean_size": 8.8}, "r²SCAN-D4 against ωB97M-V": {"on_each_member's_sign": {"agree": 3, "disagree": 0}, "on_each_pair's_order": {"agree": 3, "disagree": 0}, "mean_difference": -0.05, "mean_absolute_difference_as_percent_of_the_mean_size": 16.4, "mean_absolute_difference_in_changes_between_members_as_percent_of_their_mean_size": 16.1}, "B2GP-PLYP-D3(BJ) against ωB97M-V": {"on_each_member's_sign": {"agree": 3, "disagree": 0}, "on_each_pair's_order": {"agree": 3, "disagree": 0}, "mean_difference": 0.123, "mean_absolute_difference_as_percent_of_the_mean_size": 16.4, "mean_absolute_difference_in_changes_between_members_as_percent_of_their_mean_size": 7.8}}}]}